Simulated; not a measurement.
{"formula": "Zr6NiP2", "space_group": "P-62m", "property": "optical response and colour of a metal", "method": {"name": "r²SCAN", "program": "dft", "known_error": "In our tests on 21 metals, its reflectance near 633 nm missed the measured one by 4 percentage points in the median, but by 19 to 28 in copper, TiN and AuAl₂, and in an earlier test by 38 in VN."}, "notes": ["The spectrum is that of independent particles, without local fields or spin–orbit coupling. The free electrons' damping isn't calculated, but taken as 0.1 eV. The transitions between bands are smeared by 0.1 eV, and their lifetimes, which would smooth peaks and dips, are left out.", "A reflectance is a flat surface's at normal incidence, and the colour is that of its mirror reflection in daylight. They and ε are means over polarisations. The film is free-standing and has that mean ε, and the sunlight is AM1.5G. The sphere is far smaller than the wavelength, and a value for a range is a mean over photon energy.", "The lowest plasmon is taken as the first energy at which ε₁ rises through zero with an ε₂ under 2, or under 5 if that zero is sharp. The strongest peak of energy loss can lie far higher. Over 8 eV ε₁ often grazes zero, so the plasmon can be many eV wide, and another zero could have counted. Its energy hasn't been tested against measurement."], "structure": {"cell": {"a": 7.337, "c": 3.605}, "sites": [["Zr", "3f", 0.4169, 0, 0], ["Zr", "3g", 0.7487, 0, 0.5], ["Ni", "1a", 0, 0, 0], ["P", "2d", "1/3", "2/3", 0.5]], "relaxed_in": "r²SCAN", "starting_structure": "a calculated one from the Alexandria database"}, "values": {"unscreened_plasma_energy_of_free_electrons_eV": 3.15, "least_unscreened_plasma_energy_over_polarisations_eV": 2.25, "polarisation_of_plasmon_and_onset": "along c", "lowest_plasmon_eV": 17.95, "interband_onset_eV": null, "reflectance_percent": {"450 nm": 51, "550 nm": 55, "633 nm": 53, "650 nm": 53}, "permittivity_at_633_nm": {"ε1": 1.8, "ε2": 20}, "interband_ε2": {"0.5 eV": 71, "0.75 eV": 38, "1 eV": 34, "1.25 eV": 35, "1.5 eV": 31, "2 eV": 21, "3 eV": 14, "5 eV": 11}, "colour_CIELAB": {"L*": 79, "a*": -2, "b*": 4, "C*": 4}, "sunlight_absorbed_by_an_opaque_piece_percent": 42, "daylight_through_a_10_nm_film_percent": 22, "width_of_hyperbolic_range_eV": 0.0, "absorption_of_a_small_sphere_in_water_um2_per_um3": {"400 to 700 nm": 15, "700 to 1350 nm": 4.3}, "mean_interband_ε2_from_800_to_2500_nm": 39}, "ground_state": {"method": "r²SCAN", "program": "dft", "energy_above_hull_meV_per_atom": 43, "magnetic_order": "none"}, "notes_on_the_results": {"notes": ["The free electrons' plasma energy is 3.15 eV (2.2 across c and 4.4 along c). The plasmon is given for light polarised along c, where the crystal conducts best. That polarisation's ε₁ first rises through zero at 0.96 eV, but with an ε₂ of 33 that is too damped to count as a plasmon. The lowest zero that is sharp, or has little loss, is the plasmon at 17.95 eV.", "For light polarised along c, the ε₂ of the transitions between bands is already over 1 at 0.3 eV, the lowest energy that is looked at, so no onset is given. A clear window, in which it stays under 1 just above the plasmon, is looked for only where the plasmon lies under 5 eV.", "At 633 nm, by axis, ε is 4.7 + 19i across c and −4.0 + 22i along c. Depending on the polarisation, it reflects 50% across c and 59% along c, a contrast of 9 points.", "The absorption of a small sphere of it in water has no strong, clear peak between 0.5 and 5 eV, but rises to 47 μm² per μm³ by 5 eV. The sphere's plasmon needs ε₁ near −3.5 and a small ε₂.", "From 1.78 eV to 2.60 eV, ε₁ is negative for one polarisation and positive for another, and that is the widest of several such stretches. But to count as hyperbolic it has to be larger in size than ε₂ in both, and no such range is 0.05 eV wide. Within that stretch it comes nearest at 2.06 eV, where ε is 5.3 + 21i across c and −5.6 + 22i along c."]}, "run_times": {"this_property": ["r²SCAN single point with independent-particle optics (9 atoms, 432 k-points, 137 bands, k·p interpolation between the k-points): 76 s on 4 vCPUs (AMD EPYC)."]}}